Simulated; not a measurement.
{"formula": "Sc3HfSb4", "space_group": "Cmmm", "property": "Bader charges", "method": {"name": "r²SCAN+rVV10, with Bader's analysis of the density", "program": "our DFT code", "known_error": "In our tests on over 100 crystals, our DFT code's and VASP's mean charges of an element differed by 0.01 e in the median, and by about 0.3 e at most, in perchlorates, where our DFT code's match a calculation with all the electrons."}, "notes": ["A Bader charge is not an oxidation state: in a salt it's usually smaller, and in an alloy it also counts how the atoms share the space.", "Our own script averages the atoms' charges, and gives any maximum of the density on a bond between two like atoms of a non-metal or metalloid to those atoms.", "Electrons between the atoms, as in an electride, count as an atom's unless the density has a maximum there.", "The values leave out spin–orbit coupling."], "values": {"mean_charges_e": {"Sc": 1.56, "Hf": 1.61, "Sb": -1.57}, "mean_basin_volumes_Å3": {"Sc": 12.1, "Hf": 16.1, "Sb": 36.4}}, "structure": {"cell": {"a": 8.258, "b": 11.655, "c": 4.117}, "sites": [["Sc", "2a", 0, 0, 0], ["Sc", "4f", 0.25, 0.25, 0.5], ["Hf", "2b", 0.5, 0, 0], ["Sb", "4h", 0.2516, 0, 0.5], ["Sb", "4i", 0, 0.2509, 0]], "relaxed_in": "r²SCAN+rVV10", "starting_structure": "a calculated one from the Alexandria database"}, "ground_state": {"method": "r²SCAN+rVV10", "program": "our DFT code", "energy_above_hull_meV_per_atom": 24, "magnetic_order": "none"}, "run_times": {"this_property": ["Our DFT code, r²SCAN+rVV10 single point with Bader charges (8 atoms, 432 k-points): 39 s on 4 vCPUs (AMD EPYC)."]}}